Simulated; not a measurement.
{"formula": "CeFe4As12", "space_group": "Im-3", "property": "relaxed structure and formation energy", "method": {"name": "r²SCAN", "program": "dft", "known_error": "On magnetic metals in our tests, it missed measured formation enthalpies by 0.08 eV per atom and volumes by 2% on average. Its competing phases and elements may have used any of our builds. Put on one zero, their energies agreed within 0.13 meV per atom in nine of ten, but about one magnetic run in fifty ended in another state."}, "notes": ["A learned potential took the relaxation's first steps, and DFT finished it. No distortion of lower symmetry was looked for, except any that an order of spins or orbitals brings, so the crystal may be unstable against one.", "The hull is built from a list of measured and predicted phases of these elements, in the same method. Most of those were relaxed by a learned potential and then loosely by DFT, which in a few left the potential's cell as it was.", "In our tests the cohesive energies of 22 transition metals missed by 0.4 eV per atom on average, and a compound carries its elements' errors in proportion.", "Our list of phases has no other structure of this formula, so none was compared.", "r²SCAN leaves the 4f electron of trivalent Ce at the Fermi level, which can make an insulator a metal. A partly filled 4f shell has several states in r²SCAN, and a calculation can end in one that is up to 0.1 eV per atom above the lowest. r²SCAN puts the magnetic metals Cr, Fe and Co too low in energy beside many of their compounds, so one that has been made can seem unstable, most of all where that element is among its competing phases. In our tests, the formation energies of CoSb, Co₂P, Zr₂Co, HfCo₂, FeGe, FeSi and Cr₃Si lay about 0.1 to 0.2 eV per atom above measured ones, but those of Pt's alloys with Cr or Fe (CrPt₃, FePt, FePt₃ and Fe₃Pt) lay about as far below.", "r²SCAN can give a metal moments that are too large, or that the real one lacks, and can choose the wrong order.", "The moment on Ce is the spin alone, without the orbital moment, which opposes the spin and is usually larger."], "caution": "Some of these results are doubtful; see the notes after them.", "structure": {"cell": {"a": 8.268}, "sites": [["Ce", "2a", 0, 0, 0], ["Fe", "8c", 0.25, 0.25, 0.25], ["As", "24g", 0, 0.1551, 0.3434]], "relaxed_in": "r²SCAN", "before_relaxation": {"source": "a calculated one from the Materials Project", "space_group": "Im-3", "cell": {"a": 8.266}, "sites": [["Ce", "2a", 0, 0, 0], ["Fe", "8c", 0.25, 0.25, 0.25], ["As", "24g", 0, 0.1554, 0.3433]]}}, "values": {"formation_energy_eV_per_atom": -0.337, "energy_above_hull_meV_per_atom": 0, "cohesive_energy_eV_per_atom": 3.69, "band_gap_eV": 0.0, "states_at_fermi_level_per_eV_per_atom": 0.07, "unenhanced_sommerfeld_coefficient_mJ_per_K2_per_mol_of_atoms": 0.17, "density_g_per_cm3": 7.42, "volume_Å3_per_atom": 16.63, "magnetic_order": "ferrimagnetic", "kind_of_order_is_decided_in_this_method": true, "net_moment_μB_per_formula_unit": 0.0, "dimensions_of_bonding": 3, "is_polar": false, "nearest_neighbours_Å": {"Fe–As": 2.34, "Ce–As": 3.12}, "neighbours": {"Ce": "12 As at 3.12 Å [distorted CeAs₁₂ icosahedron]", "Fe": "6 As at 2.34 Å [FeAs₆ octahedron, angles 84 to 96°]", "As": "2 Fe at 2.34 Å, 2 As at 2.57 and 2.59 Å and 1 Ce at 3.12 Å"}, "shortest_distances_of_other_pairs_Å": {"Ce–Fe": 3.58}, "lowest_mixture_of_other_formulas": [{"formula": "FeAs2", "space_group": "Pnnm", "share_of_atoms": 0.706, "formation_energy_eV_per_atom": -0.134, "structure_is_from": "the Materials Project"}, {"formula": "As", "share_of_atoms": 0.176}, {"formula": "CeAs", "space_group": "Fm-3m", "share_of_atoms": 0.118, "formation_energy_eV_per_atom": -1.752, "structure_is_from": "the Materials Project"}], "energy_above_that_mixture_meV_per_atom": -36}, "measured": ["Measured: band gap 0.01 eV (filled skutterudite, polycrystal, from resistivity; single crystal metallic above 150 K, electrical resistivity).", "Measured: band gap 0.01 eV (filled skutterudite, polycrystal, resistivity)."], "notes_on_the_results": {"notes": ["The states at the Fermi level are averaged over about 0.1 eV. Its bands overlap so little that this average may be what gives it most of them, so they and the Sommerfeld coefficient are only rough.", "Through its 12 As, Ce shares faces with 8 Fe. Through its 6 As, Fe shares faces with 2 Ce, and corners with 6 Fe (Fe–As–Fe 124°).", "The formation energy is relative to fcc Ce, ferromagnetic bcc Fe and black As (not its usual form).", "The relaxed crystal is itself among the listed phases, one from the Materials Project, and the Materials Project or the COD lists a sample in its space group.", "Any gap is under 0.05 eV, as the valence and conduction bands touch or nearly do. They are at most 0.01 eV apart.", "Its bands, in r²SCAN, touch or overlap only slightly, and that functional can close a real gap."]}, "run_times": {"relaxation_and_ground_state": ["r²SCAN single point (17 atoms, 32 k-points, spin-polarised): 61 s on 4 vCPUs (AMD EPYC).", "r²SCAN single point, 3 runs (spin-polarised, light settings): from 64 s (17 atoms, 6×6×6 k-mesh) to 7.3 min (34 atoms, 108 k-points) on 16 vCPUs (AMD EPYC), summing to 11 min.", "r²SCAN single point, 2 runs (spin-polarised, light settings): 5.2 min (17 atoms, 6×6×6 k-mesh) and 9.0 min (34 atoms, 108 k-points) on 32 vCPUs (AMD EPYC).", "r²SCAN relaxation, 3 runs (17 atoms, spin-polarised): from 20 s (6×6×6 k-mesh, 5 steps) to 61 s (5×5×5 k-mesh, 7 steps) on 16 vCPUs (AMD EPYC), summing to 2.3 min.", "r²SCAN single point (17 atoms, 6×6×6 k-mesh, light settings): 15 s on 4 vCPUs (AMD EPYC).", "r²SCAN single point, 9 runs (spin-polarised): from 10 s (17 atoms, 6×6×6 k-mesh, light settings) to 77 s (34 atoms, 108 k-points, light settings) on 16 vCPUs (AMD EPYC), summing to 3.9 min.", "r²SCAN single point with band energies, 4 runs (17 atoms, 7×7×7 k-mesh, spin-polarised): from 17 s (bands at 2 k-points) to 48 s (bands at 151 k-points) on 16 vCPUs (AMD EPYC), summing to 2.0 min.", "Together these used 13 vCPU-hours."]}}